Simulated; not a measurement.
{"series": "Loss of OtBu from As(OtBu)Z2 as a radical, in the gas", "what_changes": "the ligand Z, which stays", "about": "These values are gathered from the members' own records, and the series may have further members that aren't given here. A pair of members is compared in the methods that have both. The methods disagree on it if two put it in opposite orders, each by more than any stated margin, and it's otherwise too close to tell if one is within that margin. Signs are counted likewise. A percentage is null where the mean size is within the margin. Agreement between methods doesn't show that they're right.", "quantities": [{"quantity": "the reaction's enthalpy at 298 K, in kJ/mol", "methods_and_checks": ["Single points, in Gaussian bases, on PBE0-D3(BJ) structures, with shared vibrational and spin–orbit terms. CCSD(T) is in a triple-zeta basis, with MP2's correction to quadruple zeta. A member may never have been made. The check that follows covers only the members that are marked as within it. On 36 measured main-group bond enthalpies (nearly all to H, halogens or alkyls, and none of them to Ga or In), ωB97M-V is off by a mean of 10 kJ/mol (3.1%), and passes the marks that were set beforehand."], "members": [{"member": "AsH2(OtBu) (Z = H)", "ωB97M-V": 270.4, "PBE0-D3(BJ)": 261.2, "r²SCAN-D4": 252.6, "ωB97M(2)": 281.9, "CCSD(T)": 277.3}, {"member": "AsMe2(OtBu) (Z = Me)", "ωB97M-V": 301.7, "PBE0-D3(BJ)": 288.9, "r²SCAN-D4": 283.3, "ωB97M(2)": 314.2, "CCSD(T)": 310.2}, {"member": "AsCl2(OtBu) (Z = Cl)", "ωB97M-V": 300.2, "PBE0-D3(BJ)": 288.8, "r²SCAN-D4": 284.7, "ωB97M(2)": 312.8, "CCSD(T)": 307.9}, {"member": "As(OtBu)3 (Z = OtBu, tert-butoxo)", "ωB97M-V": 323.2, "PBE0-D3(BJ)": 306.1, "r²SCAN-D4": 302.3, "ωB97M(2)": 332.4, "CCSD(T)": 330.8}], "agreement": {"margin": 4.0, "all methods": {"on_each_member's_sign": {"agree": 4, "disagree": 0}, "on_each_pair's_order": {"agree": 5, "disagree": 0, "too_close_to_tell": 1}}, "PBE0-D3(BJ) against ωB97M-V": {"on_each_member's_sign": {"agree": 4, "disagree": 0}, "on_each_pair's_order": {"agree": 5, "disagree": 0, "too_close_to_tell": 1}, "mean_difference": -12.6, "mean_absolute_difference_as_percent_of_the_mean_size": 4.2, "mean_absolute_difference_in_changes_between_members_as_percent_of_their_mean_size": 15.7}, "r²SCAN-D4 against ωB97M-V": {"on_each_member's_sign": {"agree": 4, "disagree": 0}, "on_each_pair's_order": {"agree": 5, "disagree": 0, "too_close_to_tell": 1}, "mean_difference": -18.1, "mean_absolute_difference_as_percent_of_the_mean_size": 6.1, "mean_absolute_difference_in_changes_between_members_as_percent_of_their_mean_size": 10.5}, "ωB97M(2) against ωB97M-V": {"on_each_member's_sign": {"agree": 4, "disagree": 0}, "on_each_pair's_order": {"agree": 5, "disagree": 0, "too_close_to_tell": 1}, "mean_difference": 11.5, "mean_absolute_difference_as_percent_of_the_mean_size": 3.8, "mean_absolute_difference_in_changes_between_members_as_percent_of_their_mean_size": 7.0}, "CCSD(T) against ωB97M-V": {"on_each_member's_sign": {"agree": 4, "disagree": 0}, "on_each_pair's_order": {"agree": 5, "disagree": 0, "too_close_to_tell": 1}, "mean_difference": 7.68, "mean_absolute_difference_as_percent_of_the_mean_size": 2.6, "mean_absolute_difference_in_changes_between_members_as_percent_of_their_mean_size": 3.1}}}, {"quantity": "the length of the bond that breaks, in Å", "methods_and_checks": ["Relaxed in PBE0-D3(BJ), in the DFT code. On 33 measured gas-phase bond lengths, PBE0-D3(BJ) is off by a mean of 0.009 Å (0.5%), and passes the marks that were set beforehand."], "members": [{"member": "AsH2(OtBu) (Z = H)", "PBE0-D3(BJ)": 1.782}, {"member": "AsMe2(OtBu) (Z = Me)", "PBE0-D3(BJ)": 1.808}, {"member": "AsCl2(OtBu) (Z = Cl)", "PBE0-D3(BJ)": 1.729}, {"member": "As(OtBu)3 (Z = OtBu, tert-butoxo)", "PBE0-D3(BJ)": 1.798}]}]}